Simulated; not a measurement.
{"formula": "Nd4Cu(TeO3)5Cl3", "space_group": "C2", "property": "band gap", "method": {"name": "HSE06, without phonons or spin–orbit coupling, but for the values that name the coupling", "program": "our DFT code", "known_error": "In our tests on 80 compounds of Cu or Ag, HSE06 missed the measured gap by 0.35 eV on average, and was usually too narrow."}, "notes": ["HSE06's band edges were sought on its k-mesh, at points where the ground state's bands lie at or near their edges, and where its own levels pointed to a narrower gap. So a place that symmetry doesn't fix is usually taken from those bands, and is only rough.", "Real 4f levels can lie within the gap, and absorb light below it.", "Coordinates of k are in the reciprocal axes of the conventional cell.", "The remaining notes are on the crystal's structure and ground state.", "Nd is calculated as trivalent, with its 4f electrons held in the core, so their moment and levels are left out. Its PAW file is pslibrary's, regenerated with an added f projector that was set by agreement with VASP.", "The ground state's values with spin–orbit coupling are our DFT code's without it, plus the changes that VASP finds in r²SCAN, since our DFT code can't add it with our PAW files that hold 4f electrons in the core."], "structure": {"cell": {"a": 23.087, "b": 5.687, "c": 17.774, "beta": 125.01}, "sites": [["Nd", "2a", 0, 0, 0], ["Nd", "2b", 0, 0.0528, 0.5], ["Nd", "4c", 0.0802, 0.4937, 0.1979], ["Nd", "4c", 0.0908, 0.5086, 0.426], ["Nd", "4c", 0.2093, 0.9968, 0.6292], ["Cu", "4c", 0.2063, 0.2722, 0.9103], ["Te", "4c", 0.0042, 0.9647, 0.733], ["Te", "4c", 0.0952, 0.5605, 0.9778], ["Te", "4c", 0.1091, 0.512, 0.6477], ["Te", "4c", 0.192, 0.9587, 0.1865], ["Te", "4c", 0.2039, 0.1013, 0.4113], ["Cl", "4c", 0.0996, 0.4781, 0.8229], ["Cl", "4c", 0.1893, 0.067, 0.7784], ["Cl", "4c", 0.1947, -0.0093, 0.996], ["O", "4c", 0.0129, 0.9029, 0.3828], ["O", "4c", 0.016, 0.4012, 0.594], ["O", "4c", 0.0222, 0.7723, 0.8968], ["O", "4c", 0.0289, 0.3136, 0.9366], ["O", "4c", 0.0568, 0.2239, 0.3006], ["O", "4c", 0.0664, 0.7387, 0.2971], ["O", "4c", 0.0879, 0.6765, 0.0743], ["O", "4c", 0.0946, 0.7598, 0.5661], ["O", "4c", 0.1102, 0.1322, 0.1524], ["O", "4c", 0.1168, 0.288, 0.5741], ["O", "4c", 0.1799, 0.3961, 0.3522], ["O", "4c", 0.1839, 0.2034, 0.4949], ["O", "4c", 0.1883, 0.7202, 0.2574], ["O", "4c", 0.2005, 0.7064, 0.5188], ["O", "4c", 0.2414, 0.6268, 0.7058]], "relaxed_in": "r²SCAN", "starting_structure": "a measured one from the Crystallography Open Database"}, "values": {"band_gap_eV": 2.98, "gap_type": "indirect", "valence_top_at": "zone-boundary point k = (0, 0, 0.5)", "conduction_bottom_at": "near k = (0, 0.49, 0)", "least_direct_gap_eV": 3.06, "least_direct_gap_at": "near k = (0, 0.44, 0)", "band_gap_with_spin_orbit_eV": 2.89, "least_direct_gap_with_spin_orbit_eV": 2.96}, "ground_state": {"method": "r²SCAN", "program": "our DFT code", "energy_above_hull_meV_per_atom": 0, "band_gap_eV": 1.66, "band_gap_with_spin_orbit_eV": 1.57, "magnetic_order_without_4f_moments": "none"}, "notes_on_the_results": {"notes": ["The gap with spin–orbit coupling is HSE06's, less the 0.09 eV that the coupling takes from the gap in VASP's r²SCAN on this structure. That is only an estimate. The least direct gap with it is estimated in the same way. The coupling can't be added in our DFT code, since our PAW files with 4f electrons in the core are only scalar-relativistic."]}, "run_times": {"this_property": ["Our DFT code, HSE06 single point with band energies (56 atoms, 5 k-points, bands at 7 k-points): 11 min on 32 vCPUs (AMD EPYC)."]}}